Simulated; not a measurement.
{"material": "amorphous SiO₂/largely crystalline HfO₂ with an oxide layer of 75% Na and 25% Li", "family": "dipole layers between amorphous silica and largely crystalline hafnia", "design": {"dopant": "Li", "codopant": "Na", "share": 75}, "added_cations_1e14_per_cm2": {"Li": 1.81, "Na": 5.44}, "method": "Learned potentials made this structure. NEP89 quenched the two films, and PET-MAD relaxed them, and then, with every mass set to 25 u, melted the middle of the stack at 5000 K, held it at 3200 K for 4.5 ps, cooled it to 1400 K in 9 ps and then to 100 K, and relaxed it. r²SCAN at 500 eV (PAW, Γ point, dipole correction) then relaxed it for up to 12 steps, towards 0.12 eV/Å. Atoms tagged 0 stayed where the potentials put them, and those tagged 2 moved as one body. The undoped stacks' and crystalline oxides' values were calculated beforehand in the DFT code, with the same PAW files. A threshold shift is the vacuum step of a blank, which is the same stack with a layer of HfO₂, less this stack's.", "check_against_measurements": "This method missed its check: for six elements, differences between mean shifts were 0.32 V off, where 0.25 was allowed and predicting no change gives 0.44. That supports a large change's direction, and not its size. The other quantities are unchecked. No measured shift was compared for Li. No measured shift was compared for Na.", "limits": "There is no silicon channel, gate metal or fixed charge, and the layer was put at the interface by hand. The potentials have no explicit long-range electrostatics. PET-MAD's energies favour large dipoles more than r²SCAN's do, so it probably exaggerates differences between layers. The slab's free faces can set its gap. The melt's height is fixed by an assumed volume for each oxide, which the added thickness mostly repeats.", "note": "This is one small glass. Its step scatters from glass to glass by 0.6 to 1.2 V, depending on the layer, so only the mean of many is a prediction. A state's shares are as the DFT code divides it among the atoms, and another division would give other shares.", "zero_of_the_shifts": "The blank only adds HfO₂ to HfO₂, which should shift nothing, yet its vacuum step lies 0.26 ± 0.05 V from that of the stack with no layer, for an unknown cause. So the zero of these shifts is unsure by about that much, and those from the blank were mostly more negative than the measured ones.", "threshold_shift_of_all_cells_V": {"mean": -1.454, "standard_error": 0.088, "cells": 125, "mean_from_the_stack_with_no_layer": -1.189}, "r2SCAN": {"vacuum_step_hafnia_less_silica_eV": 0.148, "slab_gap_eV": 3.407, "highest_filled_state_shares": {"O": 0.92, "Si": 0.0, "Hf": 0.05, "Na": 0.01, "Li": 0.02}, "lowest_empty_state_shares": {"O": 0.61, "Si": 0.38, "Hf": 0.0, "Na": 0.01, "Li": 0.0}, "threshold_shift_V": -1.414, "largest_force_left_eV_per_angstrom": 0.369, "dopants": {"Li": {"effective_coordination_number": 2.97, "oxygen_bond_angstrom": 1.891, "share_of_its_oxygens_on_Si": 0.2, "share_of_its_oxygens_on_Hf": 1.0}, "Na": {"effective_coordination_number": 3.99, "oxygen_bond_angstrom": 2.342, "share_of_its_oxygens_on_Si": 0.58, "share_of_its_oxygens_on_Hf": 0.63}}, "Si_O_Si_bridges": 45, "oxygens_on_one_Si": 6, "O_O_bonds": 0}, "structure_from_the_learned_potentials": {"cell_angstrom": [10.5, 10.5, 28.0], "elements": "O O Si O O O O O O Si Si O Si Si Si O O O Si O O O Si O O O Si Si O O Si O O O Si O Si O O Si O O O O O Si O Si O Si Si O O Si Si Si O O O O O Si O O O O Si Si O O O O Hf O O Hf Hf O O Hf O O O Hf O O O O O O O O O Hf O O O Hf Hf O O Hf O Hf O O Hf O Hf O Hf O O O Hf O Hf Hf O O O O O Hf Hf O Hf Hf Hf Hf O O O O O O Hf O O O O Hf O O O Na O Na Li Na Na O Na Li Na O", "tags": "011110111000001011111011111000010110111000100010011000110110111011010101211221211111222112112222112221111222212121111222221121121111112211222222111111111111", "positions_angstrom": [[4.499, 5.243, 8.191], [1.815, 2.341, 9.911], [4.16, 3.251, 11.974], [7.919, 6.412, 11.155], [5.968, 8.44, 11.333], [5.368, 9.921, 8.02], [5.522, 2.371, 12.264], [9.106, 0.572, 10.016], [0.01, 6.354, 10.383], [0.792, 3.009, 8.841], [7.914, 2.068, 6.567], [8.447, 5.785, 8.7], [2.76, 0.124, 5.826], [0.438, 2.083, 6.056], [8.95, 6.702, 9.938], [2.792, 8.955, 5.413], [1.493, 5.416, 12.372], [8.862, 8.298, 9.563], [1.514, 6.374, 11.035], [8.672, 6.083, 14.299], [0.63, 9.464, 9.731], [0.823, 3.657, 5.672], [6.362, 6.959, 11.533], [6.133, 1.058, 10.052], [9.51, 9.393, 11.904], [7.972, 2.557, 11.328], [1.672, 1.692, 11.406], [3.788, 9.513, 8.214], [1.086, 4.467, 8.122], [6.609, 2.054, 5.562], [2.963, 7.455, 6.244], [5.398, 5.954, 10.634], [4.731, 3.863, 5.936], [2.821, 2.373, 12.297], [4.22, 5.257, 9.798], [4.02, 1.155, 5.408], [2.68, 5.31, 13.584], [1.882, 7.943, 11.447], [7.748, 8.502, 13.6], [8.201, 5.135, 7.243], [9.337, 1.757, 5.814], [6.716, 5.608, 6.674], [0.096, 1.937, 11.812], [8.079, 3.522, 7.271], [2.84, 0.066, 7.446], [6.01, 0.874, 8.436], [4.182, 3.739, 10.429], [5.057, 2.26, 6.094], [9.622, 5.495, 6.473], [9.38, 2.024, 10.7], [6.692, 1.496, 11.514], [3.342, 8.028, 7.721], [1.396, 0.926, 5.366], [5.08, 5.308, 6.661], [1.979, 9.346, 10.606], [7.447, 7.071, 14.273], [7.493, 1.018, 7.757], [1.967, 0.108, 11.626], [4.01, 4.484, 13.008], [1.676, 6.366, 6.261], [2.726, 5.894, 10.069], [8.475, 9.825, 13.126], [9.866, 3.118, 9.616], [4.261, 6.503, 5.863], [3.343, 9.509, 9.774], [6.304, 6.445, 13.16], [0.707, 5.04, 6.61], [9.601, 9.541, 10.293], [0.707, 1.94, 7.638], [2.089, 4.44, 14.842], [5.08, 1.998, 7.707], [7.332, 0.401, 12.52], [9.043, 4.821, 21.095], [3.878, 10.37, 16.979], [9.267, 10.418, 14.372], [3.792, 2.234, 22.2], [7.292, 2.235, 22.202], [6.728, 7.373, 15.727], [5.541, 6.184, 22.575], [2.092, 9.169, 17.02], [2.022, 0.143, 18.854], [8.842, 7.576, 18.33], [7.25, 4.752, 17.145], [9.148, 9.184, 17.168], [0.288, 8.958, 20.819], [9.044, 3.379, 22.624], [3.791, 8.957, 20.816], [2.078, 5.11, 18.786], [3.54, 2.678, 17.344], [3.796, 6.235, 20.617], [6.509, 2.119, 16.779], [5.54, 10.304, 18.968], [7.286, 8.956, 20.817], [9.036, 10.07, 21.102], [7.29, 6.237, 20.617], [9.037, 0.935, 22.574], [0.262, 5.223, 16.849], [0.303, 6.537, 18.403], [5.539, 10.074, 21.105], [7.296, 3.707, 20.808], [2.041, 3.377, 22.618], [0.134, 1.22, 18.54], [5.544, 2.365, 19.042], [5.455, 3.665, 17.522], [2.048, 7.663, 18.686], [0.292, 6.238, 20.615], [5.544, 4.823, 21.093], [5.54, 0.938, 22.581], [0.288, 7.48, 22.205], [9.033, 10.26, 18.936], [3.79, 7.481, 22.205], [5.143, 9.561, 14.787], [9.036, 8.625, 22.629], [5.503, 5.084, 19.034], [9.178, 3.828, 17.094], [3.684, 7.839, 16.754], [7.265, 6.267, 18.506], [0.29, 2.234, 22.199], [2.039, 6.182, 22.571], [3.794, 3.706, 20.807], [2.04, 0.935, 22.572], [0.288, 0.986, 20.616], [7.32, 10.023, 16.921], [7.123, 1.062, 18.411], [7.286, 7.481, 22.206], [0.318, 7.978, 16.83], [2.126, 4.159, 16.907], [2.039, 10.069, 21.1], [5.497, 8.979, 16.53], [3.83, 6.595, 18.417], [5.701, 7.52, 18.301], [8.841, 2.257, 18.381], [0.756, 2.78, 17.516], [0.141, 0.038, 16.959], [3.798, 0.986, 20.618], [2.039, 8.624, 22.628], [3.93, 1.067, 18.543], [9.129, 5.136, 18.984], [7.287, 0.987, 20.618], [0.292, 3.707, 20.805], [5.537, 8.628, 22.634], [2.043, 4.821, 21.093], [9.04, 6.184, 22.573], [5.542, 3.381, 22.62], [3.054, 6.799, 13.912], [1.127, 8.05, 14.01], [4.012, 5.148, 16.917], [7.682, 1.414, 15.037], [3.617, 0.026, 15.046], [10.362, 4.753, 14.384], [7.804, 4.57, 12.775], [9.126, 3.151, 15.354], [4.407, 8.534, 12.974], [0.41, 0.357, 15.046], [4.795, 6.292, 15.117], [1.944, 9.744, 15.167]]}, "structure_after_r2SCAN": {"cell_angstrom": [10.5, 10.5, 28.0], "elements": "O O Si O O O O O O Si Si O Si Si Si O O O Si O O O Si O O O Si Si O O Si O O O Si O Si O O Si O O O O O Si O Si O Si Si O O Si Si Si O O O O O Si O O O O Si Si O O O O Hf O O Hf Hf O O Hf O O O Hf O O O O O O O O O Hf O O O Hf Hf O O Hf O Hf O O Hf O Hf O Hf O O O Hf O Hf Hf O O O O O Hf Hf O Hf Hf Hf Hf O O O O O O Hf O O O O Hf O O O Na O Na Li Na Na O Na Li Na O", "tags": "011110111000001011111011111000010110111000100010011000110110111011010101211221211111222112112222112221111222212121111222221121121111112211222222111111111111", "positions_angstrom": [[4.499, 5.243, 8.191], [1.812, 2.357, 9.911], [4.116, 3.323, 11.945], [7.97, 6.416, 11.173], [6.062, 8.434, 11.214], [5.368, 9.921, 8.02], [5.51, 2.477, 12.235], [9.047, 0.666, 9.962], [0.018, 6.418, 10.178], [0.792, 3.009, 8.841], [7.914, 2.068, 6.567], [8.447, 5.785, 8.7], [2.76, 0.124, 5.826], [0.438, 2.083, 6.056], [8.93, 6.744, 9.91], [2.792, 8.955, 5.413], [1.49, 5.401, 12.039], [8.824, 8.356, 9.578], [1.516, 6.468, 10.815], [8.517, 6.076, 14.548], [0.57, 9.619, 9.625], [0.823, 3.657, 5.672], [6.412, 6.96, 11.537], [6.068, 1.108, 10.035], [9.516, 9.59, 11.868], [7.942, 2.593, 11.326], [1.655, 1.733, 11.409], [3.788, 9.513, 8.214], [1.086, 4.467, 8.122], [6.609, 2.054, 5.562], [2.963, 7.455, 6.244], [5.437, 5.93, 10.664], [4.731, 3.863, 5.936], [2.82, 2.392, 12.302], [4.241, 5.314, 9.788], [4.02, 1.155, 5.408], [2.619, 5.479, 13.306], [1.758, 8.024, 11.282], [7.93, 8.391, 13.41], [8.201, 5.135, 7.243], [9.337, 1.757, 5.814], [6.716, 5.608, 6.674], [0.075, 1.992, 11.814], [8.079, 3.522, 7.271], [2.84, 0.066, 7.446], [6.01, 0.874, 8.436], [4.092, 3.796, 10.399], [5.057, 2.26, 6.094], [9.622, 5.495, 6.473], [9.352, 2.086, 10.696], [6.649, 1.565, 11.47], [3.342, 8.028, 7.721], [1.396, 0.926, 5.366], [5.08, 5.308, 6.661], [1.9, 9.437, 10.512], [7.398, 7.176, 14.315], [7.493, 1.018, 7.757], [1.945, 0.152, 11.574], [3.98, 4.581, 12.937], [1.676, 6.366, 6.261], [2.799, 6.078, 9.915], [8.37, 9.863, 13.029], [9.868, 3.163, 9.612], [4.261, 6.503, 5.863], [3.324, 9.549, 9.765], [6.287, 6.536, 13.188], [0.707, 5.04, 6.61], [9.555, 9.642, 10.243], [0.707, 1.94, 7.638], [1.797, 4.7, 14.442], [5.08, 1.998, 7.707], [7.205, 0.388, 12.422], [8.686, 5.583, 20.493], [3.531, 11.107, 16.358], [8.939, 10.514, 14.375], [3.435, 2.996, 21.598], [6.935, 2.997, 21.6], [6.747, 7.808, 15.675], [5.184, 6.945, 21.974], [1.705, 9.904, 16.558], [1.691, 0.881, 18.287], [8.521, 8.328, 17.766], [6.867, 5.307, 16.564], [8.83, 9.894, 16.513], [-0.069, 9.719, 20.217], [8.688, 4.141, 22.022], [3.434, 9.719, 20.214], [1.741, 5.836, 18.295], [3.154, 3.391, 16.876], [3.439, 6.997, 20.015], [6.006, 2.754, 16.152], [5.182, 11.006, 18.328], [6.929, 9.718, 20.216], [8.679, 10.831, 20.5], [6.933, 6.999, 20.015], [8.68, 1.697, 21.973], [0.018, 5.956, 16.266], [-0.098, 7.263, 17.827], [5.182, 10.835, 20.503], [6.939, 4.468, 20.207], [1.684, 4.138, 22.016], [-0.291, 1.974, 17.96], [5.217, 3.088, 18.481], [5.06, 4.365, 16.956], [1.636, 8.396, 18.15], [-0.065, 6.999, 20.014], [5.187, 5.585, 20.492], [5.184, 1.7, 21.979], [-0.068, 8.242, 21.603], [8.663, 11.048, 18.331], [3.433, 8.243, 21.603], [4.921, 9.764, 14.416], [8.679, 9.387, 22.028], [5.162, 5.827, 18.423], [8.849, 4.593, 16.262], [3.308, 8.574, 16.317], [6.934, 6.975, 17.799], [-0.067, 2.996, 21.597], [1.683, 6.943, 21.97], [3.437, 4.467, 20.205], [1.683, 1.696, 21.97], [-0.069, 1.748, 20.014], [6.97, 10.742, 16.398], [6.799, 1.835, 17.822], [6.93, 8.243, 21.604], [-0.011, 8.658, 16.223], [1.761, 4.834, 16.475], [1.683, 10.83, 20.498], [5.115, 9.753, 16.326], [3.439, 7.286, 17.894], [5.314, 8.261, 17.819], [8.448, 3.036, 17.671], [0.342, 3.506, 16.922], [-0.121, 0.72, 16.442], [3.441, 1.748, 20.016], [1.683, 9.386, 22.026], [3.583, 1.79, 17.966], [8.759, 5.863, 18.311], [6.93, 1.749, 20.017], [-0.065, 4.468, 20.203], [5.18, 9.39, 22.032], [1.687, 5.582, 20.492], [8.683, 6.945, 21.972], [5.186, 4.143, 22.018], [2.95, 7.0, 13.464], [1.028, 8.226, 14.005], [3.632, 5.876, 16.355], [7.248, 1.685, 14.641], [3.366, 0.375, 14.442], [10.189, 4.743, 13.49], [7.188, 4.366, 13.396], [8.803, 3.405, 14.744], [4.298, 8.879, 12.457], [0.134, 0.874, 14.556], [4.546, 7.318, 14.805], [1.634, 10.278, 14.631]]}, "run_times": ["melt and quench of 2 cells with the learned potential PET-MAD, 64 runs (156 atoms): 2,071 to 7,393 s each on 4 vCPUs (AMD EPYC, Intel Xeon).", "r²SCAN relaxation, 126 runs (156 atoms): 105 to 1,042 s each on 16 vCPUs (AMD EPYC, Intel Xeon).", "HSE06 single point, 4 runs (156 atoms): 309 to 415 s each on 16 vCPUs (AMD EPYC)."]}